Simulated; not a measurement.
{"formula": "Nb4AuSnB2", "space_group": "P-6m2", "property": "optical response and colour of a metal", "method": {"name": "r²SCAN", "program": "dft", "known_error": "In our tests on 21 metals, its reflectance near 633 nm missed the measured one by 4 percentage points in the median, but by 19 to 28 in copper, TiN and AuAl₂, and in an earlier test by 38 in VN."}, "notes": ["The spectrum is that of independent particles, without local fields or spin–orbit coupling. The free electrons' damping isn't calculated, but taken as 0.1 eV. The transitions between bands are smeared by 0.1 eV, and their lifetimes, which would smooth peaks and dips, are left out.", "A reflectance is a flat surface's at normal incidence, and the colour is that of its mirror reflection in daylight. They and ε are means over polarisations. The film is free-standing and has that mean ε, and the sunlight is AM1.5G. The sphere is far smaller than the wavelength, and a value for a range is a mean over photon energy. The dip is the lowest clear local minimum from 390 to 750 nm, and its place is only rough.", "The lowest plasmon is taken as the first energy at which ε₁ rises through zero with an ε₂ under 2, or under 5 if that zero is sharp. The strongest peak of energy loss can lie far higher. Over 8 eV ε₁ often grazes zero, so the plasmon can be many eV wide, and another zero could have counted. Its energy hasn't been tested against measurement."], "values": {"unscreened_plasma_energy_of_free_electrons_eV": 3.29, "least_unscreened_plasma_energy_over_polarisations_eV": 2.19, "polarisation_of_plasmon_and_onset": "across c", "lowest_plasmon_eV": 18.21, "interband_onset_eV": null, "reflectance_percent": {"450 nm": 49, "550 nm": 47, "633 nm": 47, "650 nm": 47}, "permittivity_at_633_nm": {"ε1": 6.0, "ε2": 17}, "dip_in_reflectance": {"wavelength_nm": 570, "reflectance_percent": 47}, "interband_ε2": {"0.5 eV": 59, "0.75 eV": 57, "1 eV": 43, "1.25 eV": 35, "1.5 eV": 24, "2 eV": 17, "3 eV": 20, "5 eV": 13}, "colour_CIELAB": {"L*": 74, "a*": 1, "b*": -2, "C*": 3}, "sunlight_absorbed_by_an_opaque_piece_percent": 44, "daylight_through_a_10_nm_film_percent": 24, "width_of_hyperbolic_range_eV": 0.0, "absorption_of_a_small_sphere_in_water_um2_per_um3": {"400 to 700 nm": 11, "700 to 1350 nm": 5.4}, "mean_interband_ε2_from_800_to_2500_nm": 44}, "structure": {"cell": {"a": 3.248, "c": 13.959}, "sites": [["Nb", "2g", 0, 0, 0.3346], ["Nb", "2h", "1/3", "2/3", 0.1561], ["Au", "1a", 0, 0, 0], ["Sn", "1d", "1/3", "2/3", 0.5], ["B", "2i", "2/3", "1/3", 0.2443]], "relaxed_in": "r²SCAN", "starting_structure": "a calculated one from the Open Quantum Materials Database"}, "ground_state": {"method": "r²SCAN", "program": "dft", "energy_above_hull_meV_per_atom": 99, "magnetic_order": "none"}, "notes_on_the_results": {"notes": ["The free electrons' plasma energy is 3.29 eV (3.7 across c and 2.2 along c). The plasmon is given for light polarised across c, where the crystal conducts best. That polarisation's ε₁ first rises through zero at 0.76 eV, but with an ε₂ of 45 that is too damped to count as a plasmon. The lowest zero that is sharp, or has little loss, is the plasmon at 18.21 eV.", "Up to 8 eV, the mean ε₂ of the transitions between bands has a local peak of 21 at 3.2 eV. For light polarised across c, the ε₂ of the transitions between bands is already over 1 at 0.3 eV, the lowest energy that is looked at, so no onset is given. A clear window, in which it stays under 1 just above the plasmon, is looked for only where the plasmon lies under 5 eV.", "The absorption of a small sphere of it in water has no strong, clear peak between 0.5 and 5 eV, but rises to 39 μm² per μm³ by 5 eV. The sphere's plasmon needs ε₁ near −3.5 and a small ε₂.", "From 3.87 eV to 4.99 eV, ε₁ is negative for one polarisation and positive for another, and that is the widest of several such stretches. But to count as hyperbolic it has to be larger in size than ε₂ in both, and no such range is 0.05 eV wide. Within that stretch it comes nearest at 4.27 eV, where ε is −3.0 + 12i across c and 2.9 + 11i along c."]}, "run_times": {"this_property": ["r²SCAN single point with independent-particle optics (8 atoms, 676 k-points, 106 bands, k·p interpolation between the k-points): 2.0 min on 4 vCPUs (Intel Xeon)."]}}